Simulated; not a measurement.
{"formula": "K3Li2NbF9", "space_group": "P-3m1", "property": "band gap", "method": {"name": "HSE06, without phonons or spin–orbit coupling", "program": "dft", "known_error": "In our one test on a magnet of a 4d or 5d metal HSE06's gap was about 2 eV wider than the measured one, and in 44 magnetic insulators of 3d metals it missed by 0.7 eV on average."}, "notes": ["The least direct gap is taken within one spin.", "An atomic sphere holds only a third to three quarters of a 4d or 5d ion's spin.", "The remaining notes are on the crystal's structure and ground state.", "r²SCAN can choose the wrong magnetic order, or give one to a crystal that really has none."], "caution": "The crystal's structure or ground state is in some doubt; see the notes after the results.", "structure": {"cell": {"a": 5.766, "c": 7.131}, "sites": [["K", "1a", 0, 0, 0], ["K", "2d", "1/3", "2/3", 0.2887], ["Li", "2d", "1/3", "2/3", 0.8778], ["Nb", "1b", 0, 0, 0.5], ["F", "3e", 0.5, 0, 0], ["F", "6i", 0.1664, 0.8336, 0.6503]], "relaxed_in": "r²SCAN", "starting_structure": "a calculated one from the Alexandria database"}, "values": {"band_gap_eV": 2.3, "gap_type": "indirect", "valence_top_at": "H", "conduction_bottom_at": "Γ", "least_direct_gap_eV": 2.34, "least_direct_gap_at": "L", "sizes_of_the_largest_moments_within_atomic_spheres_μB": {"Nb": 0.49}}, "ground_state": {"method": "r²SCAN", "program": "dft", "energy_above_hull_meV_per_atom": 42, "band_gap_eV": 0.78, "magnetic_order": "ferromagnetic", "kind_of_order_is_decided_in_this_method": false}, "notes_on_the_results": {"notes": ["Both edges belong to the majority spin.", "The remaining notes are on the crystal's structure and ground state.", "The magnetic order is undecided, since the lowest states are too close to rank with confidence."]}, "run_times": {"this_property": ["HSE06 single point with band energies (15 atoms, 36 k-points, bands at 3 k-points, spin-polarised): 37 s on 16 vCPUs (Intel Xeon)."]}}